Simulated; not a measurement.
{"formula": "NiCr3S6", "space_group": "R-3", "property": "lattice thermal conductivity", "of": {"temperature_K": 300}, "method": {"name": "the phonons' Boltzmann equation with three-phonon, four-phonon and isotope scattering but none by electrons or spins, and wave-like tunnelling between branches, on forces from r²SCAN", "program": "The DFT code, phono3py 4.13 and FourPhonon 1.3, with our own scripts for the force constants", "known_error": "In our test on six metals, against the lattice's part in published calculations that have the electrons' scattering, three came within 15% and three were about 2 to 4 times too high, and four carbides and nitrides that we checked for their high values were 4 to 9 times too high."}, "notes": ["The crystal is taken as perfectly ordered, and any mixing of its elements on one kind of site, as in a solid solution, would usually lower the conductivity, and greatly if their masses differ widely.", "The conductivity is a mean over directions, for the perfect lattice as it is at 0 K, whether or not that survives to this temperature.", "The force constants were fitted to the forces in 142 randomly displaced supercells, without the long-range forces of Born charges, which need a gap.", "The forces are those of the ferrimagnetic state that was calculated, at 0 K. Heat that the spins carry is left out, and so is their scattering of phonons. That scattering would lower the lattice's part, above all where the spins are disordered.", "In r²SCAN the crystal has no gap, or one of under 0.1 eV. Heat that electrons carry, which is most of a good metal's, is left out, and so is their scattering of phonons. In our test, InAs, InSb and black phosphorus, whose calculated gaps are under 0.1 eV, came within 13% of their measured conductivities. Cu, TiC and θ-TaN came within 15% of the lattice's part in published calculations that have that scattering, but W was 4 times as high. Al was about 2 to 3.5 times as high as published even without it. TiN, HfN, TaC and NbC, which were checked for their high values, were 4 to 9 times as high as published lattice parts.", "The strongest bonds set the cubic forces' share, which says little of a loosely held atom.", "The carriers' medians are weighted by the heat that each mode carries, and that of the free path needn't be the product of the other two. These medians follow whichever modes still carry the heat, so more scattering can raise them.", "The carriers' speed along a direction is only its part that way, and the figures that name no direction are of the mean.", "Branches are counted from the lowest at each wavevector.", "The phonons' mesh has 1,089 wavevectors, and a listed mode's share of the heat is that of all its equivalent wavevectors together. The modes nearest Γ also stand for the longer waves that the mesh misses, so their shares, and those of the lowest frequencies, depend on the mesh.", "Tunnelling between branches is in the conductivity, and is left out of the shares of the heat and of the medians.", "An element's sites are numbered in the order in which the structure lists them.", "The heat capacity and the diffusivity too are the vibrations' alone.", "The supercells' electrons are smeared by 0.2 eV, which weakens any anomaly that comes from the Fermi surface.", "Wavevectors q are in the reciprocal axes of the conventional cell.", "The remaining notes are on the crystal's structure and ground state.", "Without a U, r²SCAN can turn an insulating sulfide or selenide with moments into a metal, as r²SCAN did GaV₄S₈ in our tests, though most such metals had no gap in HSE06 either.", "r²SCAN can give a metal moments that are too large, or that the real one lacks, and can choose the wrong order."], "caution": "The crystal's structure or ground state is in some doubt; see the notes after the results.", "values": {"conductivity_W_per_m_K": 5.1, "conductivity_by_axis_W_per_m_K": {"a": 6.2, "b": 6.2, "c": 3.0}, "isotopically_pure_conductivity_W_per_m_K": 5.2, "conductivity_in_100_nm_grains_W_per_m_K": 3.5, "conductivity_by_axis_within_one_100_nm_grain_W_per_m_K": {"a": 4.3, "b": 4.3, "c": 2.0}, "frequency_below_which_heat_is_carried_in_100_nm_grains_cm-1": {"50%": 77, "90%": 155}, "percent_of_heat_by_the_lowest_three_branches_in_100_nm_grains": 82, "lattice_thermal_diffusivity_mm2_per_s": 2.3, "isochoric_heat_capacity_MJ_per_m3_K": 2.2, "heat_carriers": {"median_free_path_nm": 33, "median_speed_km_per_s": 3.1, "median_lifetime_ps": 10, "percent_of_heat_capacity_that_carries_half_the_heat": 1.1}, "heat_carriers_along_the_best_direction": {"median_speed_km_per_s": 2.6, "median_lifetime_ps": 9.7, "percent_of_heat_capacity_that_carries_half_the_heat": 0.67}, "heat_carriers_along_the_worst_direction": {"median_speed_km_per_s": 2.0, "median_lifetime_ps": 12, "percent_of_heat_capacity_that_carries_half_the_heat": 0.46}, "frequency_below_which_heat_is_carried_cm-1": {"50%": 69, "90%": 138}, "percent_of_heat_by_frequency_cm-1": {"0 to 40": 23, "40 to 60": 15, "60 to 80": 26, "80 to 100": 19, "100 to 120": 4, "120 to 140": 3, "140 to 160": 3, "160 to 180": 3, "over 180": 4}, "percent_of_heat_by_branch": {"1": 24, "2": 32, "3": 31, "4": 1, "5": 1, "6": 1, "7 to 30": 10}, "modes_that_carry_the_most_heat": [{"branch": 3, "at": "q = (1/11, 0, 0)", "equivalent_wavevectors": 6, "frequency_cm-1": 36, "speed_km_per_s": 6.0, "lifetime_ps": 51, "percent_of_heat": 8.0}, {"branch": 2, "at": "q = (1/11, 0, 0)", "equivalent_wavevectors": 6, "frequency_cm-1": 22, "speed_km_per_s": 3.7, "lifetime_ps": 47, "percent_of_heat": 2.9}, {"branch": 3, "at": "q = (0, 0, 1/3)", "equivalent_wavevectors": 2, "frequency_cm-1": 32, "speed_km_per_s": 4.7, "lifetime_ps": 56, "percent_of_heat": 2.4}, {"branch": 3, "at": "q = (1/11, 1/11, 0)", "equivalent_wavevectors": 6, "frequency_cm-1": 61, "speed_km_per_s": 5.7, "lifetime_ps": 20, "percent_of_heat": 2.4}, {"branch": 1, "at": "q = (1/11, 0, 1/3)", "equivalent_wavevectors": 6, "frequency_cm-1": 27, "speed_km_per_s": 2.9, "lifetime_ps": 48, "percent_of_heat": 1.8}, {"branch": 1, "at": "q = (0, 1/11, 1/3)", "equivalent_wavevectors": 6, "frequency_cm-1": 26, "speed_km_per_s": 2.9, "lifetime_ps": 44, "percent_of_heat": 1.7}, {"branch": 3, "at": "q = (0, 1/11, 1/3)", "equivalent_wavevectors": 6, "frequency_cm-1": 48, "speed_km_per_s": 5.3, "lifetime_ps": 12, "percent_of_heat": 1.6}, {"branch": 3, "at": "q = (2/11, 0, 0)", "equivalent_wavevectors": 6, "frequency_cm-1": 69, "speed_km_per_s": 5.4, "lifetime_ps": 15, "percent_of_heat": 1.5}], "heat_capacity_weighted_anharmonic_linewidth_percent_of_frequency": 1.6, "cubic_forces_at_classical_thermal_displacements_percent_of_harmonic": 17, "four_phonon_percent_of_heat_carrying_phonons_scattering": 7, "tunnelling_percent_of_conductivity": 4}, "structure": {"cell": {"a": 5.954, "c": 16.455}, "sites": [["Ni", "3a", 0, 0, 0], ["Cr", "3b", 0, 0, 0.5], ["Cr", "6c", 0, 0, 0.1757], ["S", "18f", 0.006, 0.3461, 0.7534]], "relaxed_in": "r²SCAN", "starting_structure": "a calculated one from the Alexandria database"}, "ground_state": {"method": "r²SCAN", "program": "dft", "energy_above_hull_meV_per_atom": 50, "magnetic_order": "ferrimagnetic"}, "notes_on_the_results": {"notes": ["The conductivity would be 8% higher without four-phonon scattering, and 1% higher in the relaxation-time approximation.", "Our own correction for the longest sound waves, which phono3py's mesh samples poorly, gives 10% of the conductivity.", "The grains' walls are taken to scatter every phonon. The conductivity in grains includes 0.21 W/(m K) of tunnelling, which was calculated again with the walls' scattering added to the modes' widths. The values by axis within one grain include tunnelling.", "Tunnelling isn't calculated again for the mean values without four-phonon scattering and with one isotope of each element, but is held at 0.21 W/(m K).", "By the fitted force constants, the lowest optical mode at Γ is 133 cm⁻¹, moving the atoms mostly perpendicular to c, with 78% of its kinetic energy on Ni and 15% on Cr (12% on Cr2); and the lowest mode of the waves that double the cell, at q = (0, 0, 3/2), is 67 cm⁻¹, moving the atoms mostly perpendicular to c, with 50% of its kinetic energy on S and 50% on Cr (35% on Cr2 and 15% on Cr1). A mode can be low because its atoms are heavy, so these shares needn't show which atom is held most loosely.", "A separate calculation of its harmonic spectrum, by frozen waves, found no imaginary mode at its own wavevectors.", "The remaining notes are on the crystal's structure and ground state.", "The Ni ions lie on a symmetry axis and, by a rough count from the net moment, may have their d level partly filled, and no run started from a Jahn–Teller distortion that alternates from ion to ion. So r²SCAN could have missed a gap that needs such a distortion, or an order of the orbitals or charges."]}, "run_times": {"this_property": ["Drawing of randomly displaced supercells: 1 s on 4 vCPUs (AMD EPYC).", "r²SCAN single point, 146 runs (spin-polarised): from 19 s (30 atoms, 45 k-points) to 3.2 min (50 atoms, 72 k-points) on 16 vCPUs, summing to 1.8 h.", "phono3py and FourPhonon, phonon Boltzmann transport with three-phonon scattering and randomly sampled four-phonon processes, after a fit of force constants to given forces (10 atoms, 1,089 three-phonon q-points): 4.3 min on 16 vCPUs (AMD EPYC).", "Together these used 30 vCPU-hours."]}}